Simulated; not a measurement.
{"series": "Loss of F from PbFₙ as a radical, in the gas", "what_changes": "the number of ligands, n", "about": "These values are gathered from the members' own records, and the series may have further members that aren't given here. A pair of members is compared in the methods that have both. The methods disagree on it if two put it in opposite orders, each by more than any stated margin, and it's otherwise too close to tell if one is within that margin. Signs are counted likewise. A percentage is null where the mean size is within the margin. Agreement between methods doesn't show that they're right.", "quantities": [{"quantity": "the reaction's enthalpy at 298 K, in kJ/mol", "methods_and_checks": ["Single points, in Gaussian bases, on PBE0-D3(BJ) structures, with shared vibrational and spin–orbit terms. CCSD(T) is in a triple-zeta basis, with MP2's correction to quadruple zeta. A member may never have been made. The check that follows covers only the members that are marked as within it. On 36 measured main-group bond enthalpies (nearly all to H, halogens or alkyls, and none of them to Ga or In), ωB97M-V is off by a mean of 10 kJ/mol (3.1%), and passes the marks that were set beforehand."], "members": [{"member": "PbF4", "note": "It's within the check.", "ωB97M-V": 302.2, "PBE0-D3(BJ)": 285.2, "r²SCAN-D4": 291.2, "ωB97M(2)": 310.6, "CCSD(T)": 307.0}, {"member": "PbF3", "note": "It's within the check.", "ωB97M-V": 143.3, "PBE0-D3(BJ)": 145.7, "r²SCAN-D4": 169.2, "ωB97M(2)": 136.3, "CCSD(T)": 122.4}, {"member": "PbF2", "note": "It's within the check. PbF has a degenerate ground state, whose spin–orbit lowering (about 39 kJ/mol to first order) is treated only roughly, and may be missed in part or wholly. Every method shares that error.", "ωB97M-V": 427.3, "PBE0-D3(BJ)": 419.8, "r²SCAN-D4": 434.8, "ωB97M(2)": 430.0, "CCSD(T)": 426.8}, {"member": "PbF", "note": "It's within the check. PbF has a degenerate ground state, whose spin–orbit lowering (about 39 kJ/mol to first order) is treated only roughly, and may be missed in part or wholly. Every method shares that error. Pb has a degenerate ground state, whose spin–orbit lowering (about 110 kJ/mol to first order) is treated only roughly, and may be missed in part or wholly. Every method shares that error.", "ωB97M-V": 390.7, "PBE0-D3(BJ)": 381.9, "r²SCAN-D4": 396.6, "ωB97M(2)": 389.5, "CCSD(T)": 383.7}], "agreement": {"margin": 4.0, "all methods": {"on_each_member's_sign": {"agree": 4, "disagree": 0}, "on_each_pair's_order": {"agree": 6, "disagree": 0}}, "PBE0-D3(BJ) against ωB97M-V": {"on_each_member's_sign": {"agree": 4, "disagree": 0}, "on_each_pair's_order": {"agree": 6, "disagree": 0}, "mean_difference": -7.73, "mean_absolute_difference_as_percent_of_the_mean_size": 2.8, "mean_absolute_difference_in_changes_between_members_as_percent_of_their_mean_size": 6.3}, "r²SCAN-D4 against ωB97M-V": {"on_each_member's_sign": {"agree": 4, "disagree": 0}, "on_each_pair's_order": {"agree": 6, "disagree": 0}, "mean_difference": 7.08, "mean_absolute_difference_as_percent_of_the_mean_size": 4.0, "mean_absolute_difference_in_changes_between_members_as_percent_of_their_mean_size": 11.9}, "ωB97M(2) against ωB97M-V": {"on_each_member's_sign": {"agree": 4, "disagree": 0}, "on_each_pair's_order": {"agree": 6, "disagree": 0}, "mean_difference": 0.725, "mean_absolute_difference_as_percent_of_the_mean_size": 1.5, "mean_absolute_difference_in_changes_between_members_as_percent_of_their_mean_size": 5.3}, "CCSD(T) against ωB97M-V": {"on_each_member's_sign": {"agree": 4, "disagree": 0}, "on_each_pair's_order": {"agree": 6, "disagree": 0}, "mean_difference": -5.9, "mean_absolute_difference_as_percent_of_the_mean_size": 2.6, "mean_absolute_difference_in_changes_between_members_as_percent_of_their_mean_size": 8.9}}}, {"quantity": "the length of the bond that breaks, in Å", "methods_and_checks": ["Relaxed in PBE0-D3(BJ), in the DFT code. On 33 measured gas-phase bond lengths, PBE0-D3(BJ) is off by a mean of 0.009 Å (0.5%), and passes the marks that were set beforehand."], "members": [{"member": "PbF4", "PBE0-D3(BJ)": 1.972}, {"member": "PbF3", "PBE0-D3(BJ)": 2.026}, {"member": "PbF2", "PBE0-D3(BJ)": 2.036}, {"member": "PbF", "PBE0-D3(BJ)": 2.052}]}]}